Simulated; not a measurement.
{"material": "amorphous SiO₂/largely crystalline HfO₂ with an oxide layer of 50% Ce and 50% W", "family": "dipole layers between amorphous silica and largely crystalline hafnia", "design": {"dopant": "Ce", "codopant": "W", "share": 50}, "added_cations_1e14_per_cm2": {"Ce": 3.63, "W": 3.63}, "method": "Learned potentials made this structure. NEP89 quenched the two films, and PET-MAD relaxed them, and then, with every mass set to 25 u, melted the middle of the stack at 5000 K, held it at 3200 K for 4.5 ps, cooled it to 1400 K in 9 ps and then to 100 K, and relaxed it. r²SCAN at 500 eV (PAW, Γ point, dipole correction) then relaxed it for up to 12 steps, towards 0.12 eV/Å. Atoms tagged 0 stayed where the potentials put them, and those tagged 2 moved as one body. The undoped stacks' and crystalline oxides' values were calculated beforehand in the DFT code, with the same PAW files. A threshold shift is the vacuum step of a blank, which is the same stack with a layer of HfO₂, less this stack's.", "check_against_measurements": "This method missed its check: for six elements, differences between mean shifts were 0.32 V off, where 0.25 was allowed and predicting no change gives 0.44. That supports a large change's direction, and not its size. The other quantities are unchecked. No measured shift was compared for Ce. No measured shift was compared for W.", "limits": "There is no silicon channel, gate metal or fixed charge, and the layer was put at the interface by hand. The potentials have no explicit long-range electrostatics. PET-MAD's energies favour large dipoles more than r²SCAN's do, so it probably exaggerates differences between layers. The slab's free faces can set its gap. The melt's height is fixed by an assumed volume for each oxide, which the added thickness mostly repeats.", "note": "This is one small glass. Its step scatters from glass to glass by 0.6 to 1.2 V, depending on the layer, so only the mean of many is a prediction. A state's shares are as the DFT code divides it among the atoms, and another division would give other shares.", "zero_of_the_shifts": "The blank only adds HfO₂ to HfO₂, which should shift nothing, yet its vacuum step lies 0.26 ± 0.05 V from that of the stack with no layer, for an unknown cause. So the zero of these shifts is unsure by about that much, and those from the blank were mostly more negative than the measured ones.", "threshold_shift_of_all_cells_V": {"mean": -0.465, "standard_error": 0.059, "cells": 124, "mean_from_the_stack_with_no_layer": -0.196}, "r2SCAN": {"vacuum_step_hafnia_less_silica_eV": -1.078, "slab_gap_eV": 1.484, "highest_filled_state_shares": {"O": 0.95, "Si": 0.0, "Hf": 0.05, "W": 0.0, "Ce": 0.0}, "lowest_empty_state_shares": {"O": 0.03, "Si": 0.0, "Hf": 0.0, "W": 0.0, "Ce": 0.96}, "threshold_shift_V": -0.415, "largest_force_left_eV_per_angstrom": 0.324, "dopants": {"Ce": {"effective_coordination_number": 5.08, "oxygen_bond_angstrom": 2.252, "share_of_its_oxygens_on_Si": 0.53, "share_of_its_oxygens_on_Hf": 0.37}, "W": {"effective_coordination_number": 5.09, "oxygen_bond_angstrom": 1.869, "share_of_its_oxygens_on_Si": 0.19, "share_of_its_oxygens_on_Hf": 0.71}}, "Si_O_Si_bridges": 41, "oxygens_on_one_Si": 13, "O_O_bonds": 0}, "HSE06_on_that_structure": {"vacuum_step_hafnia_less_silica_eV": -1.178, "slab_gap_eV": 2.974}, "structure_from_the_learned_potentials": {"cell_angstrom": [10.5, 10.5, 30.0], "elements": "O Si Si O O Si Si O O Si O O Si O O O O O Si O O O O O O O O O Si O O Si O O O Si Si O O O Si O O O Si O O Si O O Si Si Si O Si O O O O Si O O Si Si Si O Si Si O O O O Hf Hf O Hf Hf O O O Hf Hf O O O O O O O O O O Hf O O O Hf Hf Hf O O O O O O Hf O Hf O O O O O O O O O Hf Hf Hf O O O Hf O O O Hf O O Hf Hf Hf O O Hf O O Hf O O Hf O Hf O W W Ce O W O O O O O O O O W O Ce Ce O O O O O O Ce O O O", "tags": "1000101111101001001100001010101011101111000010000101110001101010001001101211121122121222121222211212211122211212112222212111111212112122221111221111111111111111111111111111", "positions_angstrom": [[8.51, 8.646, 11.267], [2.773, 7.508, 6.036], [5.548, 6.995, 6.841], [3.584, 1.217, 7.782], [1.768, 1.564, 9.666], [3.217, 6.475, 8.547], [7.891, 3.529, 10.241], [4.128, 6.676, 12.322], [4.206, 0.705, 10.314], [3.71, 10.144, 11.434], [8.467, 2.481, 9.101], [2.497, 7.604, 7.636], [1.032, 0.912, 10.939], [8.548, 8.969, 5.879], [0.393, 4.509, 6.615], [2.992, 7.06, 14.879], [6.854, 7.806, 7.352], [10.115, 5.268, 8.978], [3.366, 1.662, 9.319], [7.836, 5.123, 10.076], [9.142, 8.653, 8.449], [6.147, 5.694, 6.079], [2.276, 0.732, 5.649], [8.913, 0.657, 7.416], [0.29, 1.878, 11.958], [10.33, 0.14, 5.271], [2.135, 0.077, 11.761], [8.212, 4.478, 7.322], [1.995, 8.175, 14.24], [4.796, 1.503, 5.499], [9.165, 2.451, 14.043], [2.027, 4.667, 6.569], [2.743, 6.457, 10.115], [1.936, 7.854, 12.6], [3.819, 3.173, 9.604], [0.05, 9.358, 8.869], [5.264, 3.875, 9.568], [0.24, 2.835, 16.112], [4.696, 9.9, 12.674], [10.211, 0.051, 10.12], [6.69, 4.342, 6.78], [7.545, 0.778, 5.155], [4.416, 7.71, 5.884], [2.776, 3.269, 6.159], [8.555, 10.167, 10.901], [5.593, 3.934, 7.922], [2.401, 5.958, 5.601], [9.656, 5.201, 7.431], [9.346, 6.672, 6.82], [8.527, 0.678, 12.138], [8.824, 0.057, 5.884], [5.877, 4.557, 14.837], [2.977, 7.41, 11.398], [0.63, 8.211, 9.806], [1.202, 10.078, 5.976], [2.55, 5.073, 8.057], [4.798, 6.534, 8.201], [8.635, 3.282, 11.646], [5.2, 5.142, 10.608], [6.364, 1.635, 5.912], [6.362, 2.927, 10.275], [6.475, 1.238, 7.494], [9.264, 2.095, 12.514], [3.366, 1.736, 6.266], [7.773, 1.135, 8.478], [0.888, 9.844, 7.567], [5.419, 5.644, 12.143], [8.456, 7.984, 7.144], [6.737, 3.186, 5.667], [3.577, 8.719, 10.674], [7.562, 0.09, 9.693], [1.851, 8.677, 5.383], [4.377, 3.637, 20.436], [4.536, 2.1, 24.419], [3.93, 9.927, 18.749], [8.004, 3.278, 20.714], [1.433, 7.861, 20.764], [2.784, 0.952, 24.843], [5.549, 3.234, 15.676], [7.904, 2.524, 16.367], [2.782, 10.018, 23.316], [6.288, 10.016, 23.314], [8.884, 8.319, 16.19], [4.535, 3.353, 22.837], [0.94, 9.339, 19.606], [6.287, 8.643, 24.784], [9.785, 8.642, 24.795], [8.046, 8.605, 22.832], [0.803, 1.595, 20.166], [2.783, 6.204, 24.844], [6.385, 9.802, 21.157], [4.535, 0.628, 23.028], [9.783, 4.762, 23.32], [8.035, 5.881, 23.024], [6.286, 0.951, 24.842], [2.94, 9.86, 21.191], [9.551, 5.708, 18.83], [4.535, 7.351, 24.416], [4.614, 8.771, 20.364], [1.027, 8.605, 22.832], [8.037, 3.355, 22.835], [4.834, 8.642, 16.316], [4.761, 5.039, 18.891], [8.523, 1.626, 19.885], [1.034, 0.632, 23.027], [2.782, 4.764, 23.322], [4.534, 5.878, 23.029], [1.092, 3.823, 20.553], [7.898, 4.572, 19.225], [6.286, 3.393, 24.79], [5.408, 7.72, 18.541], [8.037, 0.632, 23.024], [4.72, 0.942, 16.11], [2.814, 4.591, 21.268], [1.034, 3.353, 22.84], [2.781, 8.644, 24.784], [6.285, 6.203, 24.843], [8.037, 2.098, 24.418], [6.285, 4.765, 23.319], [6.4, 6.026, 19.372], [4.536, 8.603, 22.832], [3.246, 7.351, 20.349], [2.773, 9.56, 14.671], [3.369, 10.098, 16.658], [5.251, 5.87, 15.6], [0.729, 6.069, 20.142], [9.684, 4.254, 21.179], [8.036, 7.351, 24.415], [2.303, 1.153, 17.58], [9.781, 3.39, 24.794], [9.915, 0.25, 19.479], [6.871, 8.491, 17.049], [1.032, 7.352, 24.417], [2.619, 4.742, 16.811], [9.782, 6.199, 24.844], [9.785, 10.013, 23.318], [9.785, 0.948, 24.845], [1.032, 5.879, 23.028], [2.748, 0.835, 19.691], [6.316, 7.411, 20.869], [1.997, 8.534, 16.992], [1.7, 3.147, 17.45], [2.785, 3.393, 24.795], [1.034, 2.098, 24.422], [9.964, 5.037, 14.53], [7.895, 8.613, 20.771], [0.103, 8.615, 16.761], [5.015, 8.227, 14.072], [6.601, 6.637, 12.672], [6.25, 1.774, 16.791], [6.93, 0.041, 17.059], [0.47, 8.21, 14.857], [2.653, 3.098, 19.282], [6.226, 4.38, 21.104], [6.886, 8.133, 14.962], [0.308, 3.987, 18.675], [5.309, 4.473, 13.281], [9.435, 9.74, 21.221], [9.245, 3.734, 15.554], [7.502, 4.778, 14.772], [8.557, 6.726, 14.049], [3.714, 6.467, 17.032], [10.257, 10.244, 17.441], [9.665, 6.381, 12.389], [9.217, 4.858, 16.957], [8.126, 9.311, 19.12], [4.281, 1.696, 20.546], [5.876, 2.361, 18.379], [9.415, 6.719, 10.384], [7.691, 6.797, 17.994], [10.481, 7.262, 17.897], [8.771, 7.061, 20.428]]}, "structure_after_r2SCAN": {"cell_angstrom": [10.5, 10.5, 30.0], "elements": "O Si Si O O Si Si O O Si O O Si O O O O O Si O O O O O O O O O Si O O Si O O O Si Si O O O Si O O O Si O O Si O O Si Si Si O Si O O O O Si O O Si Si Si O Si Si O O O O Hf Hf O Hf Hf O O O Hf Hf O O O O O O O O O O Hf O O O Hf Hf Hf O O O O O O Hf O Hf O O O O O O O O O Hf Hf Hf O O O Hf O O O Hf O O Hf Hf Hf O O Hf O O Hf O O Hf O Hf O W W Ce O W O O O O O O O O W O Ce Ce O O O O O O Ce O O O", "tags": "1000101111101001001100001010101011101111000010000101110001101010001001101211121122121222121222211212211122211212112222212111111212112122221111221111111111111111111111111111", "positions_angstrom": [[8.41, 8.479, 11.026], [2.773, 7.508, 6.036], [5.548, 6.995, 6.841], [3.584, 1.217, 7.782], [1.721, 1.564, 9.699], [3.217, 6.475, 8.547], [7.882, 3.412, 10.33], [4.29, 6.684, 12.21], [4.171, 0.703, 10.296], [3.705, 10.102, 11.378], [8.496, 2.442, 9.146], [2.497, 7.604, 7.636], [0.992, 0.842, 10.947], [8.548, 8.969, 5.879], [0.393, 4.509, 6.615], [3.174, 6.915, 14.727], [6.854, 7.806, 7.352], [10.115, 5.268, 8.978], [3.322, 1.662, 9.316], [7.979, 5.005, 10.292], [9.142, 8.653, 8.449], [6.147, 5.694, 6.079], [2.276, 0.732, 5.649], [8.913, 0.657, 7.416], [0.188, 1.695, 12.028], [10.33, 0.14, 5.271], [2.117, -0.012, 11.714], [8.212, 4.478, 7.322], [2.118, 8.0, 14.149], [4.796, 1.503, 5.499], [8.921, 1.935, 14.114], [2.027, 4.667, 6.569], [2.766, 6.393, 10.107], [2.019, 7.734, 12.519], [3.791, 3.17, 9.602], [0.05, 9.358, 8.869], [5.258, 3.827, 9.542], [0.288, 2.551, 15.858], [4.723, 9.837, 12.588], [10.162, 0.008, 10.099], [6.69, 4.342, 6.78], [7.545, 0.778, 5.155], [4.416, 7.71, 5.884], [2.776, 3.269, 6.159], [8.483, 10.015, 10.793], [5.593, 3.934, 7.922], [2.401, 5.958, 5.601], [9.656, 5.201, 7.431], [9.346, 6.672, 6.82], [8.46, 0.362, 12.134], [8.824, 0.057, 5.884], [5.933, 4.405, 14.738], [3.075, 7.368, 11.338], [0.662, 8.208, 9.784], [1.202, 10.078, 5.976], [2.55, 5.073, 8.057], [4.798, 6.534, 8.201], [8.458, 2.983, 11.767], [5.284, 5.115, 10.544], [6.364, 1.635, 5.912], [6.338, 2.856, 10.231], [6.475, 1.238, 7.494], [9.136, 1.779, 12.555], [3.366, 1.736, 6.266], [7.773, 1.135, 8.478], [0.888, 9.844, 7.567], [5.526, 5.577, 12.085], [8.456, 7.984, 7.144], [6.737, 3.186, 5.667], [3.606, 8.689, 10.586], [7.499, 0.058, 9.644], [1.851, 8.677, 5.383], [4.429, 3.23, 20.054], [4.577, 1.708, 24.057], [3.988, 9.702, 18.479], [8.046, 3.014, 20.351], [1.425, 7.694, 20.254], [2.826, 0.56, 24.481], [5.592, 3.077, 15.571], [7.952, 2.51, 16.43], [2.824, 9.626, 22.954], [6.329, 9.624, 22.952], [9.048, 8.053, 16.068], [4.577, 2.961, 22.475], [1.096, 9.378, 19.238], [6.329, 8.251, 24.422], [9.827, 8.25, 24.433], [8.088, 8.213, 22.47], [0.722, 1.43, 19.787], [2.825, 5.812, 24.482], [6.415, 9.457, 20.785], [4.577, 0.237, 22.666], [9.824, 4.37, 22.958], [8.076, 5.489, 22.662], [6.328, 0.559, 24.48], [2.931, 9.413, 20.86], [9.612, 5.483, 18.376], [4.576, 6.959, 24.054], [4.616, 8.459, 20.024], [1.069, 8.213, 22.47], [8.079, 2.963, 22.473], [4.99, 8.529, 16.112], [4.816, 4.828, 18.545], [8.401, 1.289, 19.61], [1.076, 0.24, 22.665], [2.823, 4.372, 22.96], [4.575, 5.486, 22.667], [1.142, 3.672, 20.19], [8.021, 4.282, 18.813], [6.328, 3.001, 24.428], [5.528, 7.486, 18.27], [8.079, 0.24, 22.662], [4.847, 0.808, 15.941], [2.919, 4.294, 20.904], [1.076, 2.962, 22.478], [2.822, 8.252, 24.422], [6.326, 5.811, 24.481], [8.079, 1.707, 24.056], [6.326, 4.373, 22.957], [6.499, 5.706, 19.046], [4.578, 8.211, 22.47], [3.163, 7.118, 19.633], [2.854, 9.416, 14.521], [3.497, 9.957, 16.438], [5.411, 5.746, 15.521], [0.738, 5.787, 19.853], [9.731, 3.92, 20.854], [8.078, 6.959, 24.053], [2.344, 0.929, 17.275], [9.822, 2.999, 24.432], [9.869, 0.065, 19.176], [7.0, 8.335, 16.898], [1.073, 6.96, 24.054], [2.696, 4.566, 16.513], [9.823, 5.807, 24.482], [9.827, 9.621, 22.956], [9.826, 0.556, 24.483], [1.074, 5.487, 22.666], [2.609, 0.513, 19.374], [6.315, 7.071, 20.569], [2.104, 8.355, 16.836], [1.794, 2.955, 17.117], [2.826, 3.002, 24.433], [1.076, 1.706, 24.06], [9.938, 4.365, 13.909], [7.902, 8.253, 20.45], [0.228, 8.495, 16.655], [5.196, 8.15, 13.929], [6.724, 6.498, 12.687], [6.32, 1.66, 16.724], [7.039, -0.044, 16.907], [0.608, 7.956, 14.79], [2.684, 2.848, 18.932], [6.279, 4.067, 20.722], [7.075, 8.049, 14.819], [0.373, 3.796, 18.284], [5.324, 4.388, 13.195], [9.524, 9.325, 20.827], [9.321, 3.445, 15.29], [7.561, 4.519, 14.64], [8.674, 6.466, 14.186], [3.798, 6.292, 16.905], [10.26, 10.158, 17.14], [9.811, 6.624, 12.562], [9.548, 4.973, 16.379], [8.126, 8.971, 18.787], [4.111, 1.34, 20.324], [5.819, 2.199, 18.325], [9.549, 6.654, 10.471], [7.74, 6.504, 17.616], [10.543, 7.321, 18.007], [8.682, 6.675, 20.038]]}, "run_times": ["melt and quench of 2 cells with the learned potential PET-MAD, 64 runs (172 atoms): 3,196 to 5,453 s each on 4 vCPUs (AMD EPYC).", "r²SCAN relaxation, 128 runs (172 atoms): 432 to 8,788 s each on 16 vCPUs (AMD EPYC, Intel Xeon).", "HSE06 single point, 4 runs (172 atoms): 599 to 1,943 s each on 16 vCPUs (AMD EPYC, Intel Xeon)."]}